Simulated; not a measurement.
{"formula": "Li2GdTmF8", "space_group": "I-4", "property": "relaxed structure and formation energy", "method": {"name": "r²SCAN", "program": "our DFT code", "known_error": "On compounds of trivalent lanthanides with 4f in the core in our tests, it missed measured volumes by 1.5% and five formation enthalpies by 0.1 eV per atom on average. Its competing phases and elements may have used any of our builds. Put on one zero, their energies agreed within 0.13 meV per atom in nine of ten, but about one magnetic run in fifty ended in another state."}, "notes": ["A learned potential took the relaxation's first steps, and DFT finished it. No distortion of lower symmetry was looked for, except any that an order of spins or orbitals brings, so the crystal may be unstable against one.", "The hull is built from a list of measured and predicted phases of these elements, in the same method. Most of those were relaxed by a learned potential and then loosely by DFT, which in a few left the potential's cell as it was.", "A label such as Li1 counts that element's sites, in the structure's order.", "Our list of phases has no other structure of this formula, so none was compared.", "Tm is calculated as trivalent, with its 4f electrons held in the core, so their moment and levels are left out. Its PAW file is pslibrary's, regenerated with an added f projector that was set by agreement with VASP.", "Holding 4f in the core leaves false steps in formation energy from one lanthanide to the next. The energy above the hull mostly cancels these steps. A frozen 4f shell overstates the lanthanides' contraction. In our r²SCAN tests against measured cells, insulators' volumes were typically 2% too large with Pr or Nd and 1 to 2% too small with Dy to Tm, against 0.5% too large with Y, La or Lu. Tm's empty 4f level may really lie below the conduction band, and narrow the gap.", "The gap in r²SCAN is usually too narrow, unless a real 4f level lies inside it.", "r²SCAN can choose the wrong magnetic order, or give one to a crystal that really has none."], "caution": "Some of these results are doubtful; see the notes after them.", "values": {"formation_energy_eV_per_atom": -4.053, "energy_above_hull_meV_per_atom": 3, "band_gap_eV": 6.56, "gap_is_direct": false, "least_direct_gap_eV": 6.94, "density_g_per_cm3": 5.73, "volume_Å3_per_atom": 11.87, "magnetic_order_without_the_4f_moments_of_Tm": "ferromagnetic", "kind_of_order_is_decided_in_this_method": false, "net_moment_without_the_4f_moments_of_Tm_μB_per_formula_unit": 7.0, "dimensions_of_bonding": 3, "is_polar": false, "nearest_neighbours_Å": {"Li–F": 1.89, "Tm–F": 2.2, "Gd–F": 2.28}, "neighbours": {"Li1": "4 F at 1.89 Å [LiF₄ tetrahedron, angles 103 to 123°]", "Li2": "4 F at 1.89 Å [LiF₄, with angles of 101 and 128°]", "Gd": "8 F (4 at 2.28 and 4 at 2.34 Å) [GdF₈ triangular dodecahedron]", "Tm": "8 F (4 at 2.20 and 4 at 2.26 Å) [TmF₈ triangular dodecahedron]", "F1": "1 Li at 1.89 Å, 1 Tm at 2.26 Å and 1 Gd at 2.28 Å", "F2": "1 Li at 1.89 Å, 1 Tm at 2.20 Å and 1 Gd at 2.34 Å"}, "shortest_distances_of_other_pairs_Å": {"Li–Gd": 3.65, "Li–Tm": 3.65, "Li–Li": 3.72, "Gd–Tm": 3.72}, "lowest_mixture_of_other_formulas": [{"formula": "LiTmF4", "space_group": "I4_1/a", "share_of_atoms": 0.5, "formation_energy_eV_per_atom": -4.114, "structure_is_by_analogy": true}, {"formula": "GdF3", "space_group": "Pnma", "share_of_atoms": 0.333, "formation_energy_eV_per_atom": -4.412, "structure_is_by_analogy": true}, {"formula": "LiF", "space_group": "Fm-3m", "share_of_atoms": 0.167, "formation_energy_eV_per_atom": -3.171, "structure_is_from": "the Materials Project"}], "energy_above_that_mixture_meV_per_atom": 3}, "structure": {"cell": {"a": 5.156, "c": 10.719}, "sites": [["Li", "2a", 0, 0, 0], ["Li", "2c", 0, 0.5, 0.25], ["Gd", "2b", 0, 0, 0.5], ["Tm", "2d", 0, 0.5, 0.75], ["F", "8g", 0.1565, 0.2813, 0.9164], ["F", "8g", 0.1704, 0.7812, 0.3277]], "relaxed_in": "r²SCAN", "before_relaxation": {"source": "a calculated one from the Alexandria database", "space_group": "I-4", "cell": {"a": 5.24, "c": 10.827}, "sites": [["Li", "2a", 0, 0, 0], ["Li", "2c", 0, 0.5, 0.25], ["Gd", "2b", 0, 0, 0.5], ["Tm", "2d", 0, 0.5, 0.75], ["F", "8g", 0.1605, 0.2827, 0.9161], ["F", "8g", 0.1732, 0.7822, 0.3286]]}}, "notes_on_the_results": {"notes": ["Through its 4 F, each Li shares corners with 4 Gd and 4 Tm. Through its 8 F, Gd shares edges with 4 Tm, and corners with 8 Li. Through its 8 F, Tm shares edges with 4 Gd, and corners with 8 Li.", "The formation energy is relative to bcc Li, ferromagnetic hcp Gd, hcp Tm (taken without spin, though weak 5d moments would lower that metal by about 25 meV per atom in r²SCAN with 4f frozen) and F₂ molecules.", "The magnetic order is undecided, since the lowest states are too close to rank with confidence.", "The band gap runs from the top of the valence bands at a point near k = (0.24, 0.29, 1) in the majority spin to the bottom of the conduction bands at a point near k = (0.24, 0.2, 0.99) in the other. At their nearest, the two edges' k-points lie 0.11 Å⁻¹ apart. The least direct gap within one spin lies at the zone-boundary point k = (0, 0, 1). Here k is in the reciprocal axes of the conventional cell."]}, "run_times": {"relaxation_and_ground_state": ["The learned potential PET-OMat, first guess at the structure, which DFT may not use (12 atoms): 8 s on 4 vCPUs (Intel Xeon).", "Our DFT code, r²SCAN single point, 6 runs (spin-polarised): from 13 s (12 atoms, 75 k-points, light settings) to 59 s (12 atoms, 256 k-points) on 4 vCPUs (Intel Xeon), summing to 3.1 min.", "Our DFT code, r²SCAN single point, 3 runs (24 atoms, spin-polarised): from 9 s (64 k-points, light settings) to 36 s (128 k-points) on 16 vCPUs, summing to 59 s.", "Our DFT code, r²SCAN relaxation (12 atoms, 75 k-points, spin-polarised, 5 steps): 19 s on 16 vCPUs (AMD EPYC).", "Our DFT code, r²SCAN single point with band energies, 2 runs (12 atoms, 256 k-points, spin-polarised): 8 s (bands at 81 k-points) and 19 s (bands at 46 k-points) on 16 vCPUs (AMD EPYC).", "Together these used 41 vCPU-minutes."]}}